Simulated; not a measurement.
{"formula": "TbTaO4", "space_group": "C2/c", "property": "point defect", "of": {"defect": "Co on Ta's site"}, "method": {"name": "r²SCAN supercell at one k-point, searched from several starting structures in PBEsol, relaxed in VASP, given its energies by single points in our DFT code, corrected for its size, and set against HSE06's band edges", "program": "VASP 6.6.1 for the supercells' structures, with our DFT code for their energies, our DFT code for the band edges and the permittivity, our DFT code for the search for higher spins, and pydefect 0.10.1 for the correction", "known_error": "Twenty-nine levels of Ti to Cu, nearly all in tetrahedral semiconductors, were 0.2 eV from measured ones on average, but both in gaps of over 3.5 eV were 0.8 too high; formation energies were 0.5 eV off for Schottky and Frenkel pairs, nearly all in halides, and a like calculation of neutral oxygen vacancies was 0.8 eV off. All those tests but the oxygen vacancies' had VASP's energies for the supercells, and not our DFT code's. For those energies the cells weren't relaxed again in our DFT code, which would usually change the energies only slightly. A capture's relaxation and emission peak are more sensitive to that."}, "notes": ["Charges from +4 to −4 were calculated, in a supercell of 60 atoms whose images lie 9.9 Å apart. There, at one mean-value k-point, away from Γ, VASP relaxed 48 defect structures with PBEsol, and then, with r²SCAN, the best at each charge that the defect held. A relaxation stops, often at its first step in the second functional, once it is predicted to gain under 4 meV more in the first or 8 meV in the second, and that gain is counted. One that runs out of steps may have up to 50 meV left. The size correction (after Kumagai and Oba) uses a static permittivity of 13 to 30 by axis.", "The competing phases have Tb only as trivalent, so a real phase with another valence could raise the defect's least cost.", "Its structure at a charge of +3 isn't described here, and may differ by bonds that are broken or made. Only the nearest neighbours are listed, so longer bonds may be left out. In such a compound of Ta, HSE06's gap may be too wide as well as too narrow, and the levels' depths err with it. The edges' error also passes into the formation energies of charged states, and of those with a shallow or localised carrier.", "The remaining notes are on the crystal's structure and ground state.", "Tb is calculated as trivalent, with its 4f electrons held in the core, so their moment and levels are left out. Its PAW file is pslibrary's, regenerated with an added f projector that was set by agreement with VASP.", "Tb's filled 4f level can really lie above the anions' bands, and narrow the gap greatly.", "The gap in r²SCAN is usually too narrow, unless a real 4f level lies inside it.", "The ground state's values with spin–orbit coupling are our DFT code's without it, plus the changes that VASP finds in r²SCAN, since our DFT code can't add it with our PAW files that hold 4f electrons in the core."], "caution": "Some of these results are doubtful; see the notes after them.", "values": {"host_band_gap_eV": 5.71, "stable_charges": null, "transition_levels": [{"charges": "+3/+2", "above_valence_band_eV": null, "below_conduction_band_eV": null}, {"charges": "+2/0", "above_valence_band_eV": 1.08, "below_conduction_band_eV": 4.62}, {"charges": "0/-1", "above_valence_band_eV": 1.39, "below_conduction_band_eV": 4.32}, {"charges": "-1/-2", "above_valence_band_eV": 2.51, "below_conduction_band_eV": 3.2}, {"charges": "-2/-3", "above_valence_band_eV": 3.66, "below_conduction_band_eV": 2.05}], "formation_energy_with_fermi_level_at_valence_band_top_eV": {"+3": null, "+2": 0.43, "0": 2.6, "-1": 3.99, "-2": 6.49, "-3": 10.15, "-4": 16.02}, "formation_energy_with_fermi_level_in_mid_gap_eV": 0.79, "growth_for_these_energies": {"favours_the_defect": "most", "chemical_potentials_from_elements_at_0_K_eV": {"Co": -1.72, "Ta": -8.91}, "in_equilibrium_with": ["O₂ gas at 1000 K and 1 bar", "solid Tb₃TaO₇ from the Materials Project", "solid Co₃O₄ from the Materials Project"]}, "unpaired_electrons": {"+3": 5, "+2": 4, "0": null, "-1": 5, "-2": 4, "-3": 3}, "capture_of_a_carrier": {"charge_before": -1, "captures": "electron", "zero_phonon_line_eV": 3.2, "relaxation_energy_eV": 0.89, "mean_phonon_energy_meV": 67, "huang_rhys_factor": 13.2, "classical_barrier_to_nonradiative_capture_eV": 1.51, "emission_peak_if_radiative_eV": 2.31, "emission_width_at_300_K_eV": 0.62}}, "structure": {"cell": {"a": 7.01, "b": 10.995, "c": 5.07, "beta": 130.61}, "sites": [["Tb", "4e", 0, 0.1313, 0.25], ["Ta", "4e", 0, 0.6017, 0.25], ["O", "8f", 0.1564, 0.2905, 0.6602], ["O", "8f", 0.2421, 0.4686, 0.21]], "relaxed_in": "r²SCAN", "starting_structure": "a calculated one from the Materials Project"}, "ground_state": {"method": "r²SCAN", "program": "our DFT code", "energy_above_hull_meV_per_atom": 0, "magnetic_order_without_4f_moments": "none"}, "notes_on_the_results": {"notes": ["Aligned by the mean electrostatic potential, HSE06's valence-band top lies 0.71 eV below r²SCAN's, and its conduction-band bottom 0.35 eV above r²SCAN's, whose gap is 4.64 eV with the supercell's settings. These values leave out spin–orbit coupling, which narrows the ground state's gap by 0.04 eV. The 4f electrons of Tb are held in the core, so any band edge, level or trapping that they would bring is left out. Unless it is said below, a deep level stays put while those edges move, so its depth changes by that edge's shift.", "The formation energies and levels are from single points in our DFT code with r²SCAN, at the same k-point, on the structures that VASP relaxed: the perfect cell's and the defect's at charges of +4, +3, +2, +1, 0, −1, −2, −3 and −4. The elements' energies are our DFT code's too, as the chemical potentials are. The structures, the spins, the orbitals that decide which states count and the relaxation that follows a capture are VASP's. So are r²SCAN's own gap and band edges above, and the energy by which the perfect crystal traps a carrier, which therefore compares only roughly with the energies here. Our DFT code holds the 4f electrons of Tb in the core too, with an f projector that was set by agreement with VASP.", "The level (+2/0) takes more than one electron at once, but the energy at a charge of +1 isn't settled, so a negative U isn't shown.", "At a charge of −2, with four unpaired electrons and 78% of the atoms' spin on one Co, it has 4 O at 1.82 to 2.00 Å, where Ta had 4 O at 1.86 to 1.94 Å. At a charge of −3, with three unpaired electrons and 90% of the atoms' spin on one Co, it has 4 O at 1.92 to 2.08 Å, where Ta had 4 O at 1.86 to 1.94 Å. At a charge of −1, with five unpaired electrons and 66% of the atoms' spin on one Co, it has 4 O at 1.77 to 1.91 Å, where Ta had 4 O at 1.86 to 1.94 Å. At a charge of 0, with four unpaired electrons and 63% of the atoms' spin on one Co, it has 5 O at 1.69 to 2.03 Å, where Ta had 4 O at 1.86 to 1.94 Å, and lies 0.3 Å off the site. At a charge of +2, with four unpaired electrons and 57% of the atoms' spin on one Co, it has 5 O at 1.73 to 1.96 Å, where Ta had 4 O at 1.86 to 1.94 Å (of which 1 O is now 2.64 Å away), and lies 0.9 Å off the site, and one O atom has moved 1.6 Å off its site, and two O have formed a bond of 1.31 Å.", "Where a closed shell's last filled and first empty orbitals lay close in energy and were at least partly localised, our DFT code relaxed it in r²SCAN both without spin and as a triplet. For the charge of +2, where they lay 0.52 eV apart, the triplet was then relaxed in VASP too, and there it lies 0.28 eV lower than the closed shell, and so takes its place. The same test on that triplet gave a quintet, which was then relaxed in VASP too, and there it lies 0.35 eV lower than the triplet, and so takes its place. No state with opposed spins and no net moment was sought.", "At a charge of −1 the defect can capture an electron from the conduction-band bottom, which frees 3.20 eV. The atoms then move, by 1.7 amu^½ Å in mass-weighted distance, and give 0.89 eV to phonons, so the emission peaks at 2.31 eV. Of that relaxation, 0.41 eV is the correction for the cell's size, mostly for the ions' polarisation beyond it. The motion and its forces are only those within the cell. By the forces that set off that motion, the phonons' mean energy is 67 meV, and so the Huang–Rhys factor is 13. That makes the band 0.57 eV wide at half its height in the cold, and 0.62 eV at 300 K. The two states' parabolas cross 1.5 eV up, which is the classical barrier to capture without light. Any error in HSE06's gap passes into these energies. Stiff modes rule the phonons' mean energy, so the Huang–Rhys factor is a lower bound. This isn't the light of a transition within Co's own d or f shells, which wasn't calculated. The electron is taken from its band's edge, though by this method it first traps itself in this crystal, by 0.62 eV, which would lower the zero-phonon line by as much. In our tests in GaN, this method's emission peaks were 0.15 to 0.9 eV too low.", "Where Co has a partly filled d or f shell, its levels are less sure, since r²SCAN misplaces such a shell. The spin isn't settled, since with two unpaired electrons the charge of 0 lies only about 0.07 eV higher than with four. A real Tb ion may take a hole itself, and turn tetravalent, so a state or level that has holes on other atoms may not be real.", "This method gives each carrier all of its band edge's move from r²SCAN to HSE06, or none of it, though a carrier may really take a part. Carriers that several atoms near the defect share are given none, which may leave the calculated state too low at a charge of +4, +3, +2, +1, 0 and −1. Carriers in a wide orbital are given all of it, which raises the calculated state by 1.4 eV at a charge of +4, and may be too much. So the energy at a charge of +4, +3 or +1 turns on that, and isn't settled. That leaves the list of stable charges and the level (+3/+2) unsettled.", "These numbers aren't settled, and are only for information. The charges that came out stable are +3, +2, 0, −1, −2 and −3. With the Fermi level at the valence-band top, the formation energy came out at 1.89 eV at a charge of +4, −0.29 eV at +3 and 1.57 eV at +1. Counted from the valence-band top, the runs put the level (+3/+2) at 0.71 eV.", "O₂ is taken as no richer than at 1000 K and 1 bar, and all else is at 0 K. With the Fermi level less than 2.46 eV below the conduction-band bottom its energy is below zero, so it would form until it had pushed the Fermi level back.", "Another form of this crystal is 4 meV per atom lower, so this one may be unstable to a distortion that this supercell can't hold."]}, "run_times": {"this_property": ["Our DFT code, r²SCAN single point (12 atoms, 75 k-points): 6 s on 4 vCPUs (AMD EPYC).", "Our DFT code, HSE06 single point with band energies (12 atoms, 45 k-points, bands at 5 k-points): 50 s on 16 vCPUs (AMD EPYC).", "Our DFT code, r²SCAN single point with band energies (12 atoms, 128 k-points, bands at 4 k-points): 6 s on 4 vCPUs (AMD EPYC).", "Our DFT code, r²SCAN DFPT Γ-point phonons, permittivity and Born charges with their ground state (12 atoms, 75 k-points, 144-point k-mesh for the field's response in a reduced basis, 672-point k-mesh for the sum of the electric susceptibility): 3.7 min on 16 vCPUs (AMD EPYC).", "pydefect, finite-size charge corrections, 56 runs: 2 to 3 s each on 4 vCPUs, summing to 2.0 min.", "Our DFT code, r²SCAN relaxation of a supercell's atoms, to compare its spins, 4 runs (60 atoms, 1 k-point): from 58 s (3 steps) to 8.9 min (spin-polarised, 5 steps) on 4 vCPUs (Intel Xeon), summing to 20 min.", "Our DFT code, r²SCAN single point, 10 runs (60 atoms, 1 k-point): from 5 s to 25 s (spin-polarised, charged cell) on 16 vCPUs (Intel Xeon), summing to 2.1 min.", "Its runs, timed or not, include those on the perfect crystal, and any on an element, but not those behind its hull of competing phases."]}}